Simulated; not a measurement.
{"material": "amorphous BeO on monolayer MoS₂", "family": "amorphous insulators on monolayer channels", "design": {"channel": "MoS2", "host": "Be", "guest": null, "share": 0.3, "nitrogen": 0}, "what": "one periodic stack of amorphous BeO and monolayer MoS₂, with two interfaces", "formula": "Be84Mo12H8O88S24", "method": "A stack is periodic, with one perfect trigonal prismatic sheet of 12 formula units between the two faces of a film of the insulator. The film was melted and quenched alone by the learned potential PET-MAD, with every mass set to 25 u, and four hydrogens on each face, which extra anions balance (two H₂O in an oxide). Restraints kept it within 21 Å, the anions apart, and each hydrogen on an anion near its face. That potential, with D3's dispersion, laid the sheet on the film and set the stack's height. Then r²SCAN+rVV10 relaxed its atoms for up to about eight steps at Γ, and r²SCAN at one other k-point lined up the sheet and the film's middle by the potentials at their atoms. The insulator's edges are medians over 6 cells of the glass alone, which PET-MAD quenched and r²SCAN relaxed. They are from PBE0 with 1/ε∞ of exact exchange, in one snapshot of PET-MAD's zero-point and 300 K vibrations. The sheet is cut from the 2H crystal, as r²SCAN+rVV10 relaxes that. Its edges are the free sheet's in HSE06, each moved as spin–orbit coupling moves r²SCAN's. The code is our DFT code, but for the crystal, the spin–orbit shifts and the glass's ε∞, which are VASP's.", "check_against_measurements": {"summary": "This method failed its check, against 20 barriers for holes by photoemission on MoS₂ and WS₂ of one or more layers. A change of insulator was 1.31 eV off (root mean square), where 0.5 was allowed and predicting no change gives 1.28. The values were 1.0 eV off, and the worst, one each of TiO₂ and ZnO, 2.5 eV. Three changes of channel on silica were 0.95 eV off, against 0.57. Six conduction edges by internal photoemission were from 0.4 eV too low to 1.4 eV too high. These figures are from before hydrogen was tethered to the anions in the melt. The channel's gap, which the barrier for electrons subtracts, is unchecked, as are the density, the permittivity and the bonds.", "properties": {}}, "caveats": ["The barriers rest on the dipoles of the film's faces, which the potential and the assumed amount of hydrogen set, and the standard errors leave that out. The potential feels no long-range field, and nothing keeps a film unpolarised. So a stack's barriers are for the film's middle, between faces whose own can differ by 2 eV. An insulator that is grown on a sheet may meet it quite differently, and its screening of the sheet's gap isn't included.", "A stack has a gap if r²SCAN gives it over 0.3 eV at its one k-point. The others are averaged in, and the mean is unsound if they are the majority.", "By our own rule, a cell is partly crystallised if its cations' strongest Bragg peak is over half a perfect crystal's. Glassy ones have 0.15 to 0.4 of it, and some lie between.", "The hybrid's gaps of these glasses can miss those of real films by about 2 eV either way. Silica's is 9.9 eV against a measured 8.9 (Afanas'ev and Stesmans, 2000).", "The quick quench leaves defects in some films, such as molecules of water, or silicon with under four anions."], "this_stack": {"electron_barrier_ev": 4.282, "hole_barrier_ev": 1.965, "r2scan_gap_at_one_k_point_ev": 1.858}, "mean_of_all_stacks": {"electron_barrier_ev": 4.102, "hole_barrier_ev": 2.145, "percent_with_a_gap": 100.0}, "partly_crystallised": false, "strongest_bragg_peak_of_the_cations": 0.139, "closest_pair_across_without_hydrogen": {"atoms": "S–O", "angstrom": 3.15}, "hydrogens_on_no_anion": 0, "oxygens_with_two_or_more_hydrogens": 0, "quench_ps": 15.3, "structure_from_learned_potential": {"lattice_angstrom": [[11.0, 0.0, 0.0], [-5.5, 9.526, 0.0], [0.0, 0.0, 23.457]], "sites_fractional": [["Mo", 0.1692, 0.6803, 0.061], ["S", 0.8364, 0.3469, 0.9969], ["S", 0.8354, 0.3481, 0.1279], ["Mo", 0.3369, 0.0145, 0.0618], ["S", 0.004, 0.6812, 0.9942], ["S", 0.0027, 0.6804, 0.1274], ["Mo", 0.1694, 0.1814, 0.0618], ["S", 0.8376, 0.8502, 0.9941], ["S", 0.8345, 0.8458, 0.1267], ["Mo", 0.3359, 0.5139, 0.0603], ["S", 0.0034, 0.1822, 0.9958], ["S", 0.0022, 0.1803, 0.1285], ["Mo", 0.5032, 0.8472, 0.0602], ["S", 0.168, 0.5131, 0.9948], ["S", 0.1707, 0.5155, 0.1278], ["Mo", 0.5009, 0.3458, 0.0605], ["S", 0.1706, 0.0155, 0.9953], ["S", 0.1691, 0.0138, 0.1278], ["Mo", 0.6692, 0.6819, 0.0588], ["S", 0.334, 0.3461, 0.9945], ["S", 0.3369, 0.3491, 0.1273], ["Mo", 0.8363, 0.0146, 0.0614], ["S", 0.5012, 0.6804, 0.993], ["S", 0.5042, 0.6811, 0.1251], ["Mo", 0.6683, 0.1798, 0.0618], ["S", 0.3358, 0.848, 0.9948], ["S", 0.3368, 0.8465, 0.1271], ["Mo", 0.8382, 0.515, 0.0605], ["S", 0.502, 0.1795, 0.9955], ["S", 0.503, 0.1818, 0.128], ["Mo", 0.0027, 0.8468, 0.0608], ["S", 0.6693, 0.5127, 0.9937], ["S", 0.6706, 0.5159, 0.1234], ["Mo", 0.0032, 0.3474, 0.0623], ["S", 0.6709, 0.0156, 0.9946], ["S", 0.6686, 0.0127, 0.1276], ["Be", 0.8582, 0.0787, 0.6586], ["O", 0.8465, 0.455, 0.2604], ["O", 0.6471, 0.3128, 0.8002], ["Be", 0.7781, 0.8984, 0.3475], ["O", 0.5842, 0.8939, 0.5484], ["Be", 0.783, 0.5711, 0.6971], ["O", 0.966, 0.6329, 0.447], ["Be", 0.0881, 0.0936, 0.654], ["Be", 0.353, 0.8549, 0.6482], ["Be", 0.216, 0.4591, 0.8243], ["Be", 0.5124, 0.7385, 0.3133], ["O", 0.4099, 0.3622, 0.5963], ["O", 0.1951, 0.7961, 0.6271], ["Be", 0.4705, 0.204, 0.8272], ["Be", 0.5802, 0.9494, 0.4473], ["Be", 0.8517, 0.8276, 0.4459], ["Be", 0.0581, 0.6585, 0.667], ["O", 0.1811, 0.506, 0.3039], ["O", 0.8434, 0.8384, 0.711], ["O", 0.3882, 0.3846, 0.4933], ["O", 0.3536, 0.1411, 0.2823], ["O", 0.3078, 0.9628, 0.3643], ["Be", 0.082, 0.663, 0.4031], ["O", 0.545, 0.137, 0.8694], ["O", 0.6205, 0.5678, 0.5662], ["Be", 0.9689, 0.4524, 0.8202], ["O", 0.245, 0.4698, 0.7034], ["Be", 0.434, 0.6504, 0.7902], ["O", 0.8817, 0.0904, 0.7246], ["Be", 0.1932, 0.9935, 0.5247], ["Be", 0.3782, 0.2577, 0.538], ["O", 0.9182, 0.8008, 0.8639], ["O", 0.3779, 0.5308, 0.8326], ["Be", 0.7901, 0.305, 0.2915], ["O", 0.2431, 0.0279, 0.4611], ["O", 0.6265, 0.7687, 0.6383], ["Be", 0.5943, 0.1897, 0.4686], ["Be", 0.2728, 0.3503, 0.7319], ["Be", 0.6613, 0.3153, 0.5479], ["O", 0.9066, 0.3732, 0.3458], ["O", 0.178, 0.4316, 0.4867], ["O", 0.113, 0.6233, 0.727], ["Be", 0.51, 0.1617, 0.6417], ["Be", 0.2354, 0.5135, 0.5451], ["Be", 0.6756, 0.3004, 0.7358], ["O", 0.6452, 0.886, 0.3194], ["Be", 0.9865, 0.7148, 0.8338], ["Be", 0.6553, 0.3822, 0.3741], ["O", 0.7499, 0.115, 0.8069], ["O", 0.4839, 0.7875, 0.452], ["O", 0.3987, 0.6018, 0.5439], ["O", 0.0932, 0.9613, 0.6686], ["O", 0.7765, 0.8887, 0.7997], ["O", 0.7189, 0.0457, 0.6316], ["O", 0.612, 0.4948, 0.2479], ["Be", 0.5615, 0.5303, 0.733], ["Be", 0.8582, 0.4768, 0.4701], ["Be", 0.9187, 0.539, 0.3179], ["Be", 0.0303, 0.3082, 0.4662], ["Be", 0.4761, 0.5055, 0.379], ["O", 0.0562, 0.0086, 0.7923], ["Be", 0.8643, 0.1617, 0.8565], ["Be", 0.959, 0.4655, 0.7134], ["O", 0.2487, 0.1239, 0.5644], ["O", 0.7869, 0.7867, 0.3863], ["O", 0.0725, 0.6559, 0.3375], ["O", 0.1287, 0.5313, 0.8313], ["Be", 0.0492, 0.1485, 0.3578], ["Be", 0.3501, 0.0019, 0.4283], ["Be", 0.5042, 0.1508, 0.2955], ["O", 0.9546, 0.4039, 0.4594], ["Be", 0.7269, 0.7461, 0.7587], ["O", 0.6292, 0.5323, 0.6682], ["O", 0.7138, 0.3219, 0.4247], ["O", 0.5836, 0.9244, 0.7265], ["O", 0.3584, 0.1263, 0.6635], ["Be", 0.2591, 0.0605, 0.3386], ["Be", 0.7852, 0.1359, 0.5035], ["O", 0.4847, 0.0045, 0.6202], ["Be", 0.9104, 0.9664, 0.75], ["O", 0.0653, 0.2609, 0.3013], ["Be", 0.1478, 0.7413, 0.5657], ["O", 0.3469, 0.091, 0.7875], ["O", 0.9613, 0.103, 0.8612], ["Be", 0.6392, 0.6438, 0.6247], ["O", 0.7167, 0.5951, 0.7662], ["Be", 0.7095, 0.4516, 0.2814], ["Be", 0.2314, 0.956, 0.6639], ["Be", 0.2088, 0.6439, 0.3292], ["Be", 0.5682, 0.42, 0.6169], ["Be", 0.9546, 0.8257, 0.6792], ["O", 0.3733, 0.7525, 0.3419], ["O", 0.4769, 0.6627, 0.2517], ["O", 0.5277, 0.4015, 0.3984], ["O", 0.9435, 0.1917, 0.5162], ["O", 0.5822, 0.1607, 0.7054], ["Be", 0.4095, 0.8438, 0.7344], ["Be", 0.3808, 0.3924, 0.8143], ["Be", 0.5379, 0.7648, 0.6922], ["Be", 0.0607, 0.4803, 0.5959], ["O", 0.1307, 0.3811, 0.593], ["O", 0.6307, 0.2896, 0.3129], ["Be", 0.4031, 0.0849, 0.7263], ["O", 0.352, 0.3951, 0.2806], ["Be", 0.7665, 0.49, 0.7885], ["Be", 0.3125, 0.45, 0.4604], ["Be", 0.1263, 0.0381, 0.4282], ["Be", 0.6889, 0.2152, 0.8364], ["Be", 0.9753, 0.7378, 0.4925], ["Be", 0.4884, 0.3518, 0.4589], ["O", 0.4214, 0.3046, 0.8569], ["O", 0.3688, 0.5336, 0.4069], ["Be", 0.3967, 0.9063, 0.3349], ["Be", 0.7431, 0.5906, 0.5276], ["Be", 0.6479, 0.0164, 0.2937], ["O", 0.9397, 0.3555, 0.7619], ["O", 0.5023, 0.0382, 0.443], ["O", 0.5056, 0.013, 0.2929], ["Be", 0.115, 0.5378, 0.4747], ["Be", 0.0204, 0.2186, 0.573], ["O", 0.8302, 0.7303, 0.497], ["O", 0.3449, 0.7235, 0.779], ["O", 0.6044, 0.3016, 0.609], ["O", 0.9761, 0.9802, 0.4532], ["Be", 0.31, 0.2162, 0.6276], ["O", 0.678, 0.1737, 0.5296], ["O", 0.7976, 0.4458, 0.7203], ["Be", 0.7086, 0.9747, 0.7718], ["O", 0.3825, 0.7394, 0.6745], ["O", 0.0156, 0.2168, 0.4128], ["Be", 0.2139, 0.3905, 0.2899], ["O", 0.4262, 0.3947, 0.7504], ["O", 0.1033, 0.8278, 0.5304], ["Be", 0.179, 0.6795, 0.7931], ["Be", 0.0416, 0.3833, 0.3242], ["Be", 0.1952, 0.3748, 0.6523], ["O", 0.9097, 0.0276, 0.3291], ["O", 0.1899, 0.3055, 0.7991], ["Be", 0.6546, 0.8924, 0.6034], ["Be", 0.4542, 0.4933, 0.5506], ["O", 0.9758, 0.1037, 0.6183], ["O", 0.1666, 0.1054, 0.3681], ["O", 0.1356, 0.5932, 0.5462], ["Be", 0.5955, 0.0355, 0.5714], ["Be", 0.2537, 0.6151, 0.7116], ["Be", 0.8552, 0.3347, 0.4067], ["Be", 0.7192, 0.6467, 0.3554], ["Be", 0.6019, 0.0371, 0.6765], ["O", 0.2041, 0.6485, 0.4281], ["Be", 0.4862, 0.7541, 0.5156], ["O", 0.2064, 0.2436, 0.6709], ["Be", 0.9074, 0.1388, 0.2925], ["O", 0.7818, 0.1565, 0.2771], ["O", 0.7751, 0.4692, 0.5242], ["Be", 0.089, 0.1558, 0.8184], ["O", 0.7478, 0.0386, 0.4511], ["Be", 0.8712, 0.2032, 0.7592], ["O", 0.3321, 0.9222, 0.7103], ["Be", 0.1905, 0.9639, 0.7956], ["Be", 0.9138, 0.0811, 0.4492], ["O", 0.8551, 0.2985, 0.8709], ["O", 0.1376, 0.8059, 0.8115], ["Be", 0.9173, 0.9398, 0.8396], ["Be", 0.361, 0.6812, 0.4111], ["O", 0.5524, 0.6778, 0.7441], ["Be", 0.5045, 0.5386, 0.2726], ["O", 0.5681, 0.6139, 0.3334], ["O", 0.9267, 0.6807, 0.6686], ["O", 0.7707, 0.5391, 0.3439], ["O", 0.994, 0.4918, 0.6465], ["O", 0.5143, 0.2604, 0.5015], ["O", 0.902, 0.5527, 0.8264], ["H", 0.3157, 0.0958, 0.2463], ["H", 0.3538, 0.3077, 0.2789], ["H", 0.6297, 0.5026, 0.2074], ["H", 0.4031, 0.6516, 0.227], ["H", 0.4963, 0.043, 0.8837], ["H", 0.4652, 0.3496, 0.8919], ["H", 0.8335, 0.7372, 0.8837], ["H", 0.8658, 0.3381, 0.9087]]}, "structure_after_r2scan": {"lattice_angstrom": [[11.0, 0.0, 0.0], [-5.5, 9.526, 0.0], [0.0, 0.0, 23.457]], "sites_fractional": [["Mo", 0.2468, 0.7699, 0.0592], ["S", 0.915, 0.4382, 0.9933], ["S", 0.9141, 0.4366, 0.1258], ["Mo", 0.4139, 0.1036, 0.0586], ["S", 0.0806, 0.77, 0.9923], ["S", 0.0805, 0.7703, 0.1259], ["Mo", 0.2467, 0.2697, 0.0588], ["S", 0.9138, 0.9373, 0.9924], ["S", 0.9136, 0.9371, 0.1256], ["Mo", 0.4141, 0.6039, 0.0588], ["S", 0.0806, 0.2706, 0.9922], ["S", 0.0805, 0.2699, 0.1258], ["Mo", 0.5803, 0.9366, 0.0586], ["S", 0.2472, 0.6035, 0.9923], ["S", 0.2475, 0.6035, 0.1258], ["Mo", 0.5801, 0.4363, 0.0592], ["S", 0.2466, 0.1029, 0.992], ["S", 0.2471, 0.1032, 0.1255], ["Mo", 0.7469, 0.771, 0.0587], ["S", 0.4137, 0.4368, 0.9924], ["S", 0.4128, 0.4364, 0.1251], ["Mo", 0.914, 0.1037, 0.059], ["S", 0.5803, 0.7701, 0.9918], ["S", 0.5808, 0.7712, 0.1253], ["Mo", 0.7472, 0.2702, 0.059], ["S", 0.4127, 0.936, 0.9923], ["S", 0.4141, 0.9372, 0.1254], ["Mo", 0.9145, 0.604, 0.0592], ["S", 0.5807, 0.2709, 0.9925], ["S", 0.5804, 0.2694, 0.1258], ["Mo", 0.0802, 0.9363, 0.0589], ["S", 0.747, 0.6034, 0.9925], ["S", 0.7478, 0.6047, 0.125], ["Mo", 0.0811, 0.4368, 0.0592], ["S", 0.7471, 0.1029, 0.9922], ["S", 0.7468, 0.1033, 0.1254], ["Be", 0.8518, 0.0667, 0.6602], ["O", 0.8205, 0.4169, 0.2595], ["O", 0.6381, 0.3029, 0.8022], ["Be", 0.7393, 0.8581, 0.3463], ["O", 0.5762, 0.882, 0.5486], ["Be", 0.7744, 0.5615, 0.6984], ["O", 0.9637, 0.6316, 0.4485], ["Be", 0.0785, 0.0815, 0.6542], ["Be", 0.3436, 0.8437, 0.6507], ["Be", 0.208, 0.4499, 0.827], ["Be", 0.4826, 0.6983, 0.3066], ["O", 0.4018, 0.3525, 0.5985], ["O", 0.1866, 0.7829, 0.6284], ["Be", 0.4614, 0.1946, 0.8289], ["Be", 0.5603, 0.9387, 0.4461], ["Be", 0.8289, 0.807, 0.4429], ["Be", 0.0515, 0.6516, 0.6689], ["O", 0.1535, 0.4474, 0.3267], ["O", 0.8344, 0.8302, 0.7131], ["O", 0.3755, 0.3699, 0.4954], ["O", 0.324, 0.0997, 0.2805], ["O", 0.2781, 0.9231, 0.3651], ["Be", 0.0663, 0.6492, 0.4008], ["O", 0.5327, 0.1221, 0.8713], ["O", 0.611, 0.5592, 0.5668], ["Be", 0.9639, 0.4473, 0.82], ["O", 0.2323, 0.4557, 0.703], ["Be", 0.427, 0.6465, 0.7948], ["O", 0.8848, 0.0875, 0.7257], ["Be", 0.181, 0.9843, 0.5257], ["Be", 0.3673, 0.2463, 0.5401], ["O", 0.907, 0.7896, 0.866], ["O", 0.37, 0.5217, 0.8352], ["Be", 0.765, 0.2683, 0.2914], ["O", 0.2171, 0.0115, 0.4598], ["O", 0.6135, 0.757, 0.6399], ["Be", 0.5707, 0.1686, 0.4689], ["Be", 0.2624, 0.3389, 0.7327], ["Be", 0.6489, 0.3011, 0.547], ["O", 0.8744, 0.328, 0.3469], ["O", 0.1621, 0.4159, 0.4855], ["O", 0.1082, 0.6149, 0.729], ["Be", 0.5031, 0.1514, 0.6426], ["Be", 0.2204, 0.4989, 0.5446], ["Be", 0.6669, 0.29, 0.7377], ["O", 0.6203, 0.8456, 0.3087], ["Be", 0.9779, 0.7062, 0.8352], ["Be", 0.6232, 0.3465, 0.3725], ["O", 0.7423, 0.106, 0.8088], ["O", 0.4725, 0.7764, 0.4515], ["O", 0.3847, 0.5879, 0.5424], ["O", 0.0852, 0.9508, 0.671], ["O", 0.767, 0.8803, 0.8023], ["O", 0.7117, 0.0336, 0.6343], ["O", 0.5844, 0.4544, 0.2422], ["Be", 0.5518, 0.521, 0.7352], ["Be", 0.8652, 0.4812, 0.4747], ["Be", 0.8969, 0.4986, 0.3167], ["Be", 0.0123, 0.289, 0.4668], ["Be", 0.453, 0.4778, 0.3778], ["O", 0.0467, 0.9995, 0.795], ["Be", 0.8542, 0.1513, 0.86], ["Be", 0.9495, 0.4558, 0.7145], ["O", 0.2377, 0.1126, 0.5658], ["O", 0.7545, 0.7502, 0.3841], ["O", 0.047, 0.6161, 0.3369], ["O", 0.1218, 0.5229, 0.8339], ["Be", 0.0321, 0.117, 0.3508], ["Be", 0.3223, 0.9772, 0.4284], ["Be", 0.4764, 0.1141, 0.2932], ["O", 0.9367, 0.3923, 0.4562], ["Be", 0.7179, 0.737, 0.7607], ["O", 0.6209, 0.5231, 0.6696], ["O", 0.6763, 0.2849, 0.4225], ["O", 0.5752, 0.915, 0.7289], ["O", 0.3522, 0.1175, 0.6648], ["Be", 0.2313, 0.0192, 0.3361], ["Be", 0.7724, 0.1197, 0.5014], ["O", 0.4759, 0.9921, 0.6217], ["Be", 0.9022, 0.9595, 0.7515], ["O", 0.0342, 0.2074, 0.296], ["Be", 0.1374, 0.7297, 0.5669], ["O", 0.3384, 0.0825, 0.789], ["O", 0.9535, 0.0949, 0.8646], ["Be", 0.6289, 0.6336, 0.6259], ["O", 0.707, 0.5856, 0.7686], ["Be", 0.6824, 0.4136, 0.2793], ["Be", 0.2243, 0.9482, 0.6661], ["Be", 0.1819, 0.5936, 0.3431], ["Be", 0.5602, 0.4085, 0.6188], ["Be", 0.9459, 0.8163, 0.6818], ["O", 0.3534, 0.7165, 0.3396], ["O", 0.4432, 0.6183, 0.2452], ["O", 0.4979, 0.3697, 0.3969], ["O", 0.9279, 0.1886, 0.5183], ["O", 0.5749, 0.1508, 0.7068], ["Be", 0.3996, 0.8337, 0.7383], ["Be", 0.3706, 0.3826, 0.8157], ["Be", 0.5283, 0.7541, 0.6949], ["Be", 0.0482, 0.4679, 0.5959], ["O", 0.1209, 0.3705, 0.5932], ["O", 0.6003, 0.2539, 0.3105], ["Be", 0.3959, 0.0752, 0.7281], ["O", 0.3181, 0.3545, 0.2764], ["Be", 0.7576, 0.4808, 0.7902], ["Be", 0.3033, 0.4393, 0.4634], ["Be", 0.0978, 0.0138, 0.4258], ["Be", 0.6792, 0.2052, 0.8388], ["Be", 0.9676, 0.7354, 0.4935], ["Be", 0.4688, 0.3305, 0.4592], ["O", 0.4124, 0.2956, 0.8587], ["O", 0.3663, 0.5234, 0.4109], ["Be", 0.3653, 0.8655, 0.3329], ["Be", 0.7316, 0.5803, 0.5274], ["Be", 0.6161, 0.9774, 0.2883], ["O", 0.9313, 0.347, 0.7636], ["O", 0.4719, 0.015, 0.4459], ["O", 0.4749, 0.9743, 0.2916], ["Be", 0.1032, 0.5213, 0.4715], ["Be", 0.0062, 0.2066, 0.5731], ["O", 0.8195, 0.7206, 0.4965], ["O", 0.3467, 0.7296, 0.7884], ["O", 0.5977, 0.2914, 0.6095], ["O", 0.9452, 0.9645, 0.4443], ["Be", 0.3017, 0.2057, 0.6294], ["O", 0.6616, 0.156, 0.5285], ["O", 0.7879, 0.4357, 0.7215], ["Be", 0.6914, 0.9603, 0.7771], ["O", 0.3712, 0.7272, 0.6788], ["O", 0.0076, 0.2188, 0.4053], ["Be", 0.178, 0.3463, 0.2925], ["O", 0.416, 0.3849, 0.7517], ["O", 0.0926, 0.8191, 0.5332], ["Be", 0.1782, 0.6753, 0.7962], ["Be", 0.0151, 0.3223, 0.3514], ["Be", 0.1845, 0.3603, 0.6519], ["O", 0.8631, 0.0095, 0.3467], ["O", 0.1809, 0.2969, 0.8009], ["Be", 0.6461, 0.8825, 0.6048], ["Be", 0.4442, 0.4819, 0.5518], ["O", 0.9669, 0.0914, 0.6182], ["O", 0.1352, 0.0639, 0.3626], ["O", 0.1212, 0.5802, 0.545], ["Be", 0.5802, 0.0213, 0.5703], ["Be", 0.2357, 0.5965, 0.7068], ["Be", 0.8209, 0.3114, 0.408], ["Be", 0.6905, 0.6096, 0.3521], ["Be", 0.5959, 0.0268, 0.6783], ["O", 0.1893, 0.6261, 0.4221], ["Be", 0.4767, 0.7423, 0.5153], ["O", 0.1969, 0.2309, 0.6719], ["Be", 0.8721, 0.1093, 0.2963], ["O", 0.7489, 0.1187, 0.2736], ["O", 0.7635, 0.458, 0.5229], ["Be", 0.0808, 0.1473, 0.821], ["O", 0.7293, 0.0345, 0.4445], ["Be", 0.8658, 0.1938, 0.761], ["O", 0.3233, 0.9124, 0.7121], ["Be", 0.1817, 0.9553, 0.7976], ["Be", 0.8732, 0.0521, 0.4179], ["O", 0.8409, 0.2859, 0.8742], ["O", 0.1294, 0.7976, 0.8138], ["Be", 0.9086, 0.9304, 0.8418], ["Be", 0.3556, 0.6653, 0.4102], ["O", 0.5426, 0.6683, 0.7471], ["Be", 0.4723, 0.4953, 0.2679], ["O", 0.5391, 0.576, 0.3281], ["O", 0.9187, 0.6715, 0.6711], ["O", 0.7429, 0.5032, 0.3418], ["O", 0.9879, 0.4852, 0.6476], ["O", 0.4981, 0.2446, 0.5035], ["O", 0.8936, 0.5437, 0.8279], ["H", 0.285, 0.0564, 0.2442], ["H", 0.3184, 0.2662, 0.2746], ["H", 0.6316, 0.502, 0.2077], ["H", 0.3627, 0.6009, 0.2232], ["H", 0.4805, 0.0221, 0.8758], ["H", 0.4579, 0.3439, 0.8932], ["H", 0.8168, 0.7218, 0.8813], ["H", 0.8601, 0.3373, 0.9097]]}, "definitions": "The barrier for holes is the channel's valence edge less the insulator's, and that for electrons is the insulator's conduction edge less the channel's. By our own rule, the glass's valence edge passes over one filled level for every 20 anions, which in oxides usually puts it 0.2 to 0.7 eV under the highest, and with nitrogen can put it further. Its conduction edge passes over up to as many empty levels that are spread over fewer than ten atoms.", "run_times": ["r²SCAN and HSE06 on the channel in our DFT code, 2 runs (3 to 12 atoms): 8 to 30 s each on 16 vCPUs (AMD EPYC, Intel Xeon).", "melt, quench and vibrations of the glass with PET-MAD, 6 runs (152 atoms): 3,662 to 5,825 s each on 4 vCPUs (AMD EPYC).", "r²SCAN relaxation of the glass in our DFT code, 6 runs (152 atoms): 61 to 230 s each on 16 vCPUs (AMD EPYC, Intel Xeon).", "levels of the glass in our DFT code, once with HSE06 and twice with dielectric-dependent PBE0, 6 runs (152 atoms): 126 to 235 s each on 16 vCPUs (AMD EPYC, Intel Xeon).", "melt and quench of the film with PET-MAD, 16 runs (180 atoms): 1,250 to 4,261 s each on 4 vCPUs (AMD EPYC, Intel Xeon).", "relaxation of the sheet on the film with PET-MAD and D3, 16 runs (216 atoms): 590 to 1,308 s each on 4 vCPUs (AMD EPYC, Intel Xeon).", "r²SCAN+rVV10 relaxation of the stack in our DFT code, 16 runs (216 atoms): 37 to 129 s each on 16 vCPUs (AMD EPYC, Intel Xeon)."]}